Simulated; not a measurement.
{"formula": "Na2Mn2RhO6", "space_group": "C2/m", "property": "band gap", "method": {"name": "HSE06, without phonons or spin–orbit coupling", "program": "The DFT code, with its own PAW data", "known_error": "In our tests on 44 magnetic insulators of 3d metals, HSE06 missed the measured gap, mostly an edge of absorption, by 0.7 eV on average, and was usually too wide."}, "notes": ["HSE06 can hold up moments and open a false gap in a compound that is really a metal, as many with one d electron or a mixed valence are.", "The remaining notes are on the crystal's structure and ground state.", "r²SCAN+U can choose the wrong magnetic order, or give one to a crystal that really has none."], "caution": "The crystal's structure or ground state is in some doubt; see the notes after the results.", "structure": {"cell": {"a": 5.27, "b": 8.793, "c": 5.684, "beta": 108.16}, "sites": [["Na", "4g", 0, 0.1662, 0], ["Mn", "4h", 0, 0.3353, 0.5], ["Rh", "2c", 0, 0, 0.5], ["O", "4i", 0.2766, 0, 0.313], ["O", "8j", 0.2204, 0.1767, 0.6924]], "relaxed_in": "r²SCAN+U (U = 1.7 eV on Mn)", "starting_structure": "a calculated one from the Alexandria database"}, "values": {"band_gap_eV": 1.01, "gap_type": null, "least_direct_gap_eV": null, "sizes_of_the_largest_moments_within_atomic_spheres_μB": {"Mn": 3.48}}, "ground_state": {"method": "r²SCAN+U", "program": "dft", "energy_above_hull_meV_per_atom": 27, "band_gap_eV": 0.0, "magnetic_order": "ferromagnetic", "kind_of_order_is_decided_in_this_method": false}, "notes_on_the_results": {"notes": ["By itself the majority spin has a gap of 1.01 eV, and the minority spin one of 3.65.", "The band edges were sought over the whole zone, but the least direct gap wasn't.", "HSE06's state is the lowest that the DFT code found in a search among other orbitals, spin states and valences, in the ground state's cell and magnetic order.", "It lies 7.5 meV per atom below the state that HSE06 reaches without a search, which has no gap.", "Atoms of Mn whose moments are alike in size in r²SCAN+U, at about 3.17 μB, have from 3.06 to 3.48 μB in it.", "Its electrons have less symmetry than the structure, which wasn't relaxed in that state.", "A distortion would probably widen the gap.", "The search can miss a lower state, and doesn't try orders of the charges or orbitals that need a larger cell.", "The gap is from a k-mesh of 135 points, and changes by under 1% on one of 336.", "The structure was relaxed as a metal's, since r²SCAN+U leaves it no gap.", "The remaining notes are on the crystal's structure and ground state.", "The magnetic order is undecided, since the lowest states are too close to rank with confidence.", "The crystal comes out as a metal with its U, which suits insulators: a U favours moments, and an order of charges or orbitals that would open a gap can be missed."]}, "run_times": {"this_property": ["HSE06 single point (11 atoms, 135 k-points, spin-polarised): 40 s on 16 vCPUs (Intel Xeon).", "HSE06 search for a lower state of the electrons (11 atoms, 135 k-points, spin-polarised): 5.8 min on 16 vCPUs (Intel Xeon).", "HSE06 single point with a search for the band edges (11 atoms, 135 k-points, spin-polarised): 43 s on 16 vCPUs (Intel Xeon).", "HSE06 single point with a search for the band edges, on a denser k-mesh (11 atoms, 336 k-points, spin-polarised): 2.8 min on 16 vCPUs (Intel Xeon).", "Together these used 2.7 vCPU-hours."]}}